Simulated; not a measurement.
{"formula": "Sr2CaBN3", "space_group": "P4/mmm", "property": "point defect", "of": {"defect": "La on Sr's site"}, "method": {"name": "HSE06 supercell at one k-point, with the atoms held where r²SCAN left them after a search in PBEsol, and corrected for its size", "program": "VASP 6.6.1, with our DFT code for the band gap and the permittivities, and pydefect 0.10.1 for the correction"}, "notes": ["Charges from +1 to −1 were calculated, in a supercell of 56 atoms whose images lie 10.5 Å apart. There, at one mean-value k-point, away from Γ, VASP relaxed eleven defect structures with PBEsol, and then, with r²SCAN, the best at each charge that the defect held. A relaxation stops, often at its first step in the second functional, once it is predicted to gain under 4 meV more in the first or 8 meV in the second, and that gain is counted. One that runs out of steps may have up to 50 meV left. The size correction (after Kumagai and Oba) uses a static permittivity of 24 to 124 by axis.", "Where La has a partly filled d or f shell, its levels are less sure, since its structures and spins come from semilocal functionals, and a hybrid too can misplace such a shell.", "Only the nearest neighbours are listed, so longer bonds may be left out.", "A shallow level's depth isn't the hybrid's own, since the model takes its mass and permittivity from the study in r²SCAN.", "The remaining notes are on the crystal's structure and ground state.", "The gap in r²SCAN is typically 20 to 30% too narrow, by our tests."], "values": {"host_band_gap_eV": 1.7, "stable_charges": [1, 0], "transition_levels": [{"charges": "+1/0", "above_valence_band_eV": 1.7, "below_conduction_band_eV": 0.0, "kind": "shallow donor"}]}, "structure": {"cell": {"a": 3.716, "c": 8.379}, "sites": [["Sr", "2g", 0, 0, 0.2849], ["Ca", "1c", 0.5, 0.5, 0], ["B", "1d", 0.5, 0.5, 0.5], ["N", "1a", 0, 0, 0], ["N", "2h", 0.5, 0.5, 0.3392]], "relaxed_in": "r²SCAN", "starting_structure": "a calculated one, made by putting other elements into a structure from the Materials Project or the Crystallography Open Database and relaxing it with the learned potential PET-OMat"}, "ground_state": {"method": "r²SCAN", "program": "our DFT code", "energy_above_hull_meV_per_atom": 18, "magnetic_order": "none"}, "notes_on_the_results": {"notes": ["VASP then ran HSE06 on three of the defect's structures and on the perfect cell, with the atoms held. Those are the states that were stable in r²SCAN or might become so, with any other spin that lay lowest in PBEsol but that neither of the two could hold, and the hybrid hasn't tested any other charge. The valence-band top is the perfect cell's highest level, moved by r²SCAN's step from its k-point to the true top, and the gap of 1.7 eV is HSE06's by our DFT code.", "As the Fermi level rises through the gap, the defect's charge goes from +1 to 0. (+1/0) is shallow: no deeper state of its electron was found, and a hydrogen-like model with a calculated band mass of 0.34 free-electron masses binds it by under 0.01 eV. No negative state was found to be stable in the gap.", "Counting from the valence-band top, the study from r²SCAN's energies, in the same gap, has (+1/0) shallow, under 0.01 eV from the conduction-band bottom by a hydrogen-like model.", "At a charge of +1, it has 5 N at 2.12 to 2.64 Å, where Sr had 5 N at 2.39 to 2.67 Å."], "on_the_method": {"known_error": "Twenty donors' levels were 0.13 eV from measured ones on average, but the eight deeper than 0.1 eV were 0.3 off and the worst 1.2."}}, "run_times": {"this_property": ["Our DFT code, r²SCAN single point (7 atoms, 72 k-points): 5 s on 4 vCPUs (AMD EPYC).", "Our DFT code, HSE06 single point with band energies (7 atoms, 128 k-points, bands at 1 k-point): 24 s on 16 vCPUs (AMD EPYC).", "Our DFT code, r²SCAN single point with band energies (7 atoms, 216 k-points, bands at 4 k-points): 5 s on 4 vCPUs (AMD EPYC).", "Our DFT code, r²SCAN DFPT Γ-point phonons, permittivity and Born charges with their ground state (7 atoms, 196 k-points, further k-points of its own for the field's response): 16 s on 16 vCPUs (AMD EPYC).", "Our DFT code, r²SCAN DFPT Γ-point phonons with their ground state (7 atoms, 768 k-points): 27 s on 16 vCPUs (AMD EPYC).", "pydefect, finite-size charge corrections, 18 runs: 2 to 5 s each on 4 vCPUs, summing to 52 s.", "Its runs, timed or not, include those on the perfect crystal, and the semilocal search for the defect's structures."]}}